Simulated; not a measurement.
{"film": "Rh", "face": "Rh(111)", "precursor": "Rh(EtCp)(cod)", "co_reactants": ["chd"], "abbreviations": {"EtCpH": "1-ethylcyclopentadiene, C7H10", "EtCp": "ethylcyclopentadienyl, C7H9", "cod": "1,5-cyclooctadiene, C8H12", "chd": "1,3-cyclohexadiene, C6H8", "C6H6": "benzene, C6H6"}, "about": "A calculated cycle of thermal atomic layer deposition (ALD), in growth on one face of the film itself, so it says nothing of nucleation on another material. Its values are calculated, and use a measurement only where they say so. The precursor and the process may never have been tried, and volatility wasn't calculated. * marks an adsorbed species, (g) a gas and (s) a solid. Formulas show which atoms are joined, and no multiple bonds.", "caveat": "In rev-vdW-DF2's tests of this slab with Cl, CO and an adatom, a finer k-mesh than the energies' moved an energy of adsorption by up to 0.01 eV (0.6%), a wider cell (where the site was the same) by 0.04 eV (2.1%), and more held layers by 0.06 eV (3.0%), where the percentages are of those energies' mean size. The clean slab has no moment in rev-vdW-DF2, but r²SCAN+rVV10 has a magnetic state that is 3 meV an atom lower, which isn't used.", "series": ["Thermal ALD on Rh(111) with chd, in which the metal's precursor changes", "Thermal ALD on Rh(111) from Rh(EtCp)(cod), in which the co-reactant changes", "Thermal ALD from Rh(EtCp)(cod) and chd, in which the film or its face changes"], "conditions": "Rh(EtCp)(cod) at 10 Pa for 2 s, then chd at 100 Pa for 10 s, each followed by 5 s in vacuum.", "method": {"slab": "The slab was cut from the crystal at rev-vdW-DF2's lattice (a = 3.811 Å), and is 6.6 Å thick, with its lowest 50% of atoms held.", "dft": "Plane-wave PAW DFT in our DFT code. Each adsorbed fragment and each step was calculated alone on a slab about 11 to 14 Å wide. Learned potentials proposed poses and paths, and rev-vdW-DF2 gave the structures and the adsorbates' harmonic vibrations. r²SCAN+rVV10, optB88-vdW and RPBE are single points on those. optB88-vdW is close kin to rev-vdW-DF2, so their agreement shows little. RPBE has no dispersion, and can leave a molecule unbound on those structures, which acts as a false barrier to its landing, so its kinetics means little for bulky precursors.", "network": "The steps were listed by rule: the loss of each ligand, the scissions of small fragments, chosen transfers of H and of ligands, and the ways to volatile products. A step outside that list may be faster. A metal complex or silane that any of our cycles doses is taken only in the pose in which it lands, even where a step makes it on the face. Some have a form that is lower by 0.2 to about 2 eV, so such a step can be far too slow. A larger ligand breaks down only by the one or two routes that a rough search with the learned potential PET-MAD found easiest, and takes H in one order. That choice matters: for one Ru precursor, adding other cycles' carbon fragments cut the growth 7 to 600 times, and the precursor's own deposition thousands of times.", "rates": "Harmonic transition-state theory, on the adsorbates' own modes less a saddle's lowest, with those under 50 cm⁻¹ raised to that, and ideal gases with their full entropy. There's no tunnelling, and equivalent paths count once. Diffusion and a molecule's landing in its adsorbed state are assumed to have no barrier. An atom joins or leaves a solid, with no barrier, as a bare adatom. On a flat face a lone one usually lies well above the solid, so the last ligand may leave more easily at a real step or island. A metal atom can also do so with one of the face's O, as at a kink, and in a further run with one halogen. Either can give etching, which may or may not be real. Where DFT's layers of a compound film's own elements, or of Al or Zn, gather into islands, atoms also pass straight between those and the solids, which can speed etching as well as growth, though a step's values are a lone adatom's. Other atoms first have to leave theirs.", "simulation": "Our own mean-field rate equations, with 15 sites a nm² and nothing fitted to measurements, ran from the clean face for up to 100 cycles. Residues can go on building up for thousands, so even a growth that isn't marked as still changing may later fall, or stop. By-products never return, one with a metal, Si or B but no C or H leaves no faster than its vapour pressure in that functional allows (where it isn't also a reactant, and the calculated solids and 100 Pa of O2 can make it up; RPBE's is often many powers of ten above the others', and can give false etching), and the face keeps its structure. In a cycle, residues stay on top and block the face, and a solid that their chemical potentials favour is only noted. The precursor was also run by itself, on the steps that all its cycles on this face share, and once more with its metal's carbides, nitrides, oxides and phosphides free to grow and one atomic layer of the film within reach. Any carbon of its own can also become graphite, with no barrier, in a third such run, and in no other. In those three its own O, and its N except on a nitride, are crowded as its other fragments are. No other solid has a surface of its own, so the model can miss the growth of an oxide that ends a real window. The cycles ended sooner only where they repeated exactly, or were very slow to integrate. Any others are marked as still changing if their deposit varied by over 5% plus 0.005 atoms a nm² in the last 30, unless they swing. A swing's mean can depend on the time steps. Bare foreign adatoms that are under 1e-20 a site name no solid, unless the face also holds islands of them, or bare carbon chains.", "crowding": "A fragment's binding weakens as in DFT's layers of it, or of one with the same two or more atoms other than H, and steeply beyond the densest, which a small cell can make too sharp for a large ligand. Any other, and NH3, is raised by the layer's spreading pressure times its van der Waals footprint, and if it's volatile by at most its binding. Any attraction in DFT's layers is left out, unless single atoms gather into islands. A gas with a calculated vapour pressure counts as volatile above 1e-4 Pa, a sharp switch that can itself start or stop the growth. Only this cycle's own layers lend their curves, so another cycle on this face may crowd the same fragment differently. A molecule that may lie on top of the layer takes almost no room, so one that evaporates slowly can pile up past a layer. A metal complex's saddle is raised as its reactants are, and any other by the mean of its two sides. There are no hydrogen bonds between unlike species, so NH3 and H2O are hindered too much. In 5678 of our rev-vdW-DF2 calculations of a fragment or a saddle in a layer of another, made after this rule was chosen, the mean rise was 0.52 eV, and 0.80 eV by this rule, whose mean error was 0.50 eV (77% of the rises' mean size). 40% of those layers were of O, CO, Cl or F, and 75% on pure metals. A full layer can jam, since a step's products need their whole size in it, which can give a false lack of growth. Growth can be very sensitive to those sizes: making one residue 7% smaller cut one cycle's a hundredfold, and giving fragments that differ only in H their own sizes, in place of one, moved some onsets by over 200 K, in several functionals alike. The model also assumes that H crowds only H, that bare metal atoms crowd only each other, that a co-reactant's own O, N, halogen, Si, B, Al or Zn species crowd only each other (but for O beside a halide or oxide precursor), and that all the rest crowd each other. In DFT's layers those groups do crowd each other. The assumption stands in for a real layer's defects and for reactions on top of it, so the groups' amounts can add up to more than a real face holds. One further run has a single group. Where a layer was calculated in two cells, and its lone fragment binds more strongly in the wider one than in the narrower, that gain is left out, as is any smaller repulsion."}, "checks_against_measurements": ["This model missed our pass mark against published processes (70% of each outcome right, and temperatures within 50 K, better than guessing their median and 75% in order). So did an earlier version, whose cases guided its changes. It ran at its own doses, on flat faces, and is fitted to no case, but wasn't built blind to any. Growth counted, self-limited or not, at any temperature that the paper tried, unless one foreign solid stayed favoured. The figures are rev-vdW-DF2's. Its new cases are too few for a pass. Of 6 processes that grew the metal, it grew it in 3, but all of those are just old cases with one more dose. In 6 that grew an oxide or a nitride, it grew no metal, but nothing else either. For 7 precursors, its temperatures of decomposition were a mean 219 K from the published ones (42% of the absolute temperature; +162 K with its sign), or 120 K (23%; +40 K) if their carbon can become graphite, against 85 K for guessing their median. Many of the published ones are only upper bounds, and one is disputed. On the old cases, which are no test of the changes, it grew the metal in 19 of the 24 that did (RPBE in 4, and rev-vdW-DF2 in 2 if every adsorbate crowds every other), and wrongly in 3 of the 11 that didn't. It was off by 78 K (16%; +58 K) in 18 lowest reported temperatures of growth, against 47 K for guessing, and by 267 K (50%; +255 K) in 8 of decomposition, or 126 K (24%; +37 K) with graphite, against 86 K. Temperatures outside 50 to 650 °C count as those ends, and without graphite 9 of the 15 precursors didn't decompose below 650 °C. Most of the processes that grew the metal burn the ligands of Ru, Rh or Ir, and none confirms the model's growth from a chloride, or of a silicide or an aluminide.", "Against the tabulated enthalpies of 26 whole reactions of 12 precursors (halides, carbonyls and RuO₄), for each molecule of precursor, the mean absolute error was 1.57 eV (47% of the mean size) in rev-vdW-DF2, 1.59 (47%) in r²SCAN+rVV10, 1.94 (57%) in optB88-vdW and 1.76 (52%) in RPBE. Every one was too far uphill in every method, so the methods' spread doesn't show this error. VASP repeated three of them in all but RPBE, and was a further 0.05 to 0.36 eV uphill (2% to 13% of the error). In rev-vdW-DF2, 93 differences between them of over 0.3 eV (5.1 on average) were 15% off, and 95% had the right sign. So rev-vdW-DF2 missed our pass mark (0.5 eV and 15%). For 3 that burn two precursors' ligands, the mean absolute error was 5.53 eV (8.9% of the mean size) in rev-vdW-DF2, 4.46 (7.1%) in r²SCAN+rVV10, 5.67 (9.1%) in optB88-vdW and 4.88 (7.8%) in RPBE. So rev-vdW-DF2 missed our pass mark (the same).", "Against 15 barriers of small molecules on Ru, Rh, Ir and NiAl, derived from measurements (three are those of functionals that match molecular beams, one of them RPBE), the mean absolute error was 0.41 eV (46% of the mean size) in rev-vdW-DF2, 0.50 (55%) in r²SCAN+rVV10, 0.35 (39%) in optB88-vdW and 0.16 (18%) in RPBE. On average rev-vdW-DF2 put the 7 from the gas 0.56 eV (77%) too low, the 5 splittings on the surface 0.29 eV (31%) too low and the 3 recombinations 0.28 eV (22%) too high. In rev-vdW-DF2, 29 differences between them of over 0.2 eV (0.87 on average) were 58% off, and 86% had the right sign. So rev-vdW-DF2 missed our pass mark (0.2 eV and 25%, with differences under 50% off and 85% right in sign). RPBE met it. Trends between faces are barely tested. No measured case had a halogen, a precursor or a large ligand, or was on Mo or a silicide.", "Against 9 binding energies of H, O and small molecules on Ru, Rh and Ir, derived from measurements, the mean absolute error was 0.33 eV (29% of the mean size) in rev-vdW-DF2, 0.49 (43%) in r²SCAN+rVV10, 0.33 (29%) in optB88-vdW and 0.29 (25%) in RPBE. In rev-vdW-DF2, all of them were too strong. RPBE's error is mostly that of NH₃ and two alkanes, which it binds too weakly or not at all. In rev-vdW-DF2, 7 differences between them of over 0.2 eV (0.61 on average) were 25% off, and 100% had the right sign. So rev-vdW-DF2 missed our pass mark (0.2 eV and 25%, with differences under 50% off and 85% right in sign). Trends between faces are barely tested. No measured case had a halogen, a precursor or a large ligand, or was on Mo or a compound."], "this_network": {"fragments": 89, "steps": {"with a saddle": 110, "with an estimated top": 2}, "layers": 8}, "how_steps_are_given": "Each functional's list is the reaction energy and the barrier (electronic, in eV), and log10 of the rate constant per second at 200, 300 and 400 °C. All are for the bare face, and count from reactants that lie apart, so crowding changes them. A rate is the constant times each reactant's coverage, and a landing's is for one site at its dose's pressure. The bonds and the prefactor are rev-vdW-DF2's, and the prefactor goes with the electronic barrier at 300 °C. The lists of fastest steps rank only scissions, chosen transfers and desorption, and not additions or most other reverse steps, which may be faster.", "cycle": {"simulation": "rev-vdW-DF2's at 400 °C", "outcome": "no growth of Rh, with solid C favoured", "route": "A closed route for one unit of film, which doesn't run at any useful rate. It's pieced together from the commonest steps in any of that simulation's cycles, with a preference for taking up a co-reactant and for ordinary by-products. It builds more of a large ligand than it takes up, by running that ligand's breakdown backwards. That is unlikely to be real, as the listed steps can make few other large molecules.", "net": {"reaction": "Rh(EtCp)(cod)(g) + 0.9911 chd(g) → Rh(s) + 2.743 cyclo[C(CHCH3)CHCHCHCH](g) + 1.746 CH4(g)", "electronic energy, and free energy at 200, 300 and 400 °C with each gas at 1 bar, in eV": {"rev-vdW-DF2": [1.21, -1.36, -1.84, -2.32], "r²SCAN+rVV10": [1.44, -1.13, -1.61, -2.09], "optB88-vdW": [1.1, -1.47, -1.95, -2.43], "RPBE": [0.23, -2.34, -2.82, -3.3]}, "agreement": "The functionals agree on the sign at 300 °C, where they differ by up to 1.21 eV, or 59% of its mean size.", "by_other_methods": {"about": "Enthalpy at 298 K, partly from measurement. The gases and the solid's free atoms are in each method, in Gaussians, with rev-vdW-DF2's vibrations. The atoms condense by their elements' measured enthalpies of sublimation (CRC Handbook, 2000), and a compound forms from its elements in rev-vdW-DF2. It has no spin–orbit coupling, whose lowering of a heavy atom would put deposition further downhill. No rate or simulation uses it. Against the tabulated enthalpies of 12 reductions of gaseous halides and oxides by H₂, the mean absolute error was 0.46 eV (20% of the mean size) in ωB97M-V, 0.55 (23%) in ωB97M(2) and 0.35 (15%) in CCSD(T). So ωB97M-V missed our pass mark (0.5 eV and 15%). On the 26 reactions by which the slabs' methods were checked, the mean absolute error was 0.72 eV (21% of the mean size) in ωB97M-V, 0.85 (25%) in ωB97M(2) and 0.32 (9.4%) in CCSD(T). On the 3 that burn ligands, the mean absolute error was 1.68 eV (2.7% of the mean size) in ωB97M-V, 1.68 (2.7%) in ωB97M(2) and 0.32 (2.1%) in CCSD(T) (on the 1 that gave a value). No scored case had Rh or Ir.", "enthalpy_at_25_°C_eV": {"CCSD(T)": 1.29, "ωB97M-V": 0.86, "ωB97M(2)": 1.58}}}, "doses": [{"dose": "Rh(EtCp)(cod)", "sum": "Rh(EtCp)(cod)(g) + 1.314 CCHCHC(C)CHC* → Rh(s) + 2.743 cyclo[C(CHCH3)CHCHCHCH](g) + CCHCHCHC*", "steps": [{"step": "Rh(EtCp)(cod)(g) → Rh(EtCp)(cod)*", "rev-vdW-DF2": [-1.56, 0.0, 3.7, 3.6, 3.6], "r²SCAN+rVV10": [-1.96, 0.0, 3.7, 3.6, 3.6], "optB88-vdW": [-1.63, 0.0, 3.7, 3.6, 3.6], "RPBE": [0.37, 0.37, -5.2, -4.4, -3.8]}, {"step": "Rh(EtCp)(cod)* → Rh(cyclo[C(CHCH3)CHCHCHCH])(cod)* + H*", "rev-vdW-DF2": [-1.87, 0.33, 10.4, 10.8, 11.1], "r²SCAN+rVV10": [-2.1, 0.25, 11.3, 11.5, 11.7], "optB88-vdW": [-1.77, 0.48, 8.8, 9.5, 10.0], "RPBE": [-0.56, 0.69, 6.6, 7.6, 8.4], "bonds_at_the_saddle": "C–H 1.43 Å", "log10_prefactor": 13.7}, {"step": "Rh(cyclo[C(CHCH3)CHCHCHCH])(cod)* → Rh(cod)* + cyclo[C(CHCH3)CHCHCHCH]*", "rev-vdW-DF2": [-0.7, 0.05, 12.8, 12.9, 12.9], "r²SCAN+rVV10": [-0.78, 0.04, 12.9, 13.0, 13.0], "optB88-vdW": [-0.7, 0.05, 12.8, 12.9, 13.0], "RPBE": [-1.11, 0.03, 13.0, 13.1, 13.1], "bonds_at_the_saddle": "Rh–C 2.34 Å", "log10_prefactor": 13.3}, {"step": "Rh(cod)* → Rh(cyclo[CH2CH2CHCHCH2CHCHCH])* + H*", "rev-vdW-DF2": [0.12, 0.98, 3.3, 4.9, 6.0], "r²SCAN+rVV10": [0.09, 0.9, 4.1, 5.5, 6.6], "optB88-vdW": [0.18, 1.06, 2.4, 4.2, 5.4], "RPBE": [0.2, 1.36, -0.8, 1.5, 3.2], "bonds_at_the_saddle": "C–H 1.18 Å", "log10_prefactor": 13.5}, {"step": "Rh(cyclo[CH2CH2CHCHCH2CHCHCH])* → Rh* + cyclo[CH2CH2CHCHCH2CHCHCH]*", "note": "Its top is the highest of several saddles.", "rev-vdW-DF2": [0.19, 1.14, 1.4, 3.3, 4.5], "r²SCAN+rVV10": [-0.02, 1.01, 2.8, 4.4, 5.5], "optB88-vdW": [0.3, 1.21, 0.6, 2.6, 4.0], "RPBE": [1.02, 1.96, -7.3, -4.0, -1.6], "bonds_at_the_saddle": "Rh–C 2.02 Å", "log10_prefactor": 13.3}, {"step": "cyclo[CH2CH2CHCHCH2CHCHCH]* → cyclo[CH2CHCHCHCH2CHCHCH]* + H*", "rev-vdW-DF2": [-0.43, 0.4, 9.9, 10.5, 10.9], "r²SCAN+rVV10": [-0.5, 0.38, 10.1, 10.6, 11.0], "optB88-vdW": [-0.34, 0.5, 8.9, 9.6, 10.2], "RPBE": [-0.25, 0.55, 8.4, 9.2, 9.8], "bonds_at_the_saddle": "C–H 1.48 Å", "log10_prefactor": 14.0}, {"step": "cyclo[CH2CHCHCHCH2CHCHCH]* → cyclo[CCHCH2CHCHCHCH2CH]* + H*", "rev-vdW-DF2": [0.06, 0.55, 8.6, 9.4, 10.0], "r²SCAN+rVV10": [0.03, 0.55, 8.5, 9.3, 9.9], "optB88-vdW": [0.13, 0.62, 7.8, 8.7, 9.4], "RPBE": [0.11, 0.61, 7.9, 8.8, 9.5], "bonds_at_the_saddle": "C–H 1.62 Å", "log10_prefactor": 14.2}, {"step": "cyclo[CCHCH2CHCHCHCH2CH]* → cyclo[CCCH2CHCHCHCH2CH]* + H*", "rev-vdW-DF2": [-0.12, 0.45, 9.4, 10.1, 10.5], "r²SCAN+rVV10": [-0.14, 0.46, 9.3, 10.0, 10.4], "optB88-vdW": [-0.06, 0.51, 8.8, 9.5, 10.1], "RPBE": [-0.08, 0.5, 8.9, 9.6, 10.1], "bonds_at_the_saddle": "C–H 1.57 Å", "log10_prefactor": 14.0}, {"step": "cyclo[CCCH2CHCHCHCH2CH]* → cyclo[CCCH2CHCHCCH2CH]* + H*", "rev-vdW-DF2": [-0.08, 0.58, 8.2, 9.0, 9.6], "r²SCAN+rVV10": [-0.11, 0.59, 8.0, 8.9, 9.5], "optB88-vdW": [0.08, 0.73, 6.6, 7.7, 8.5], "RPBE": [0.13, 0.79, 6.0, 7.2, 8.1], "bonds_at_the_saddle": "C–H 1.52 Å", "log10_prefactor": 14.1}, {"step": "cyclo[CCCH2CHCHCCH2CH]* → cyclo[CCCH2CHCHCCHCH]* + H*", "rev-vdW-DF2": [-0.29, 0.53, 9.0, 9.7, 10.3], "r²SCAN+rVV10": [-0.36, 0.49, 9.4, 10.1, 10.6], "optB88-vdW": [-0.18, 0.66, 7.6, 8.6, 9.3], "RPBE": [-0.19, 0.64, 7.9, 8.8, 9.5], "bonds_at_the_saddle": "C–H 1.49 Å", "log10_prefactor": 14.4}, {"step": "cyclo[CCCH2CHCHCCHCH]* → cyclo[CCCHCHCCHCHCH]* + H*", "rev-vdW-DF2": [-0.32, 0.69, 7.0, 8.1, 8.8], "r²SCAN+rVV10": [-0.42, 0.64, 7.4, 8.4, 9.2], "optB88-vdW": [-0.28, 0.76, 6.1, 7.4, 8.3], "RPBE": [-0.28, 0.75, 6.2, 7.5, 8.3], "bonds_at_the_saddle": "C–H 1.48 Å", "log10_prefactor": 14.1}, {"step": "cyclo[CCCHCHCCHCHCH]* → CCHCHCHCCHCHC*", "rev-vdW-DF2": [-0.56, 0.98, 3.1, 4.8, 6.1], "r²SCAN+rVV10": [-0.74, 0.96, 3.2, 4.9, 6.2], "optB88-vdW": [-0.52, 1.02, 2.5, 4.4, 5.7], "RPBE": [-0.53, 1.0, 2.8, 4.6, 5.9], "bonds_at_the_saddle": "C–C 1.95 Å", "log10_prefactor": 13.4}, {"step": "CCHCHCHCCHCHC* → CCHCHCHC* + CHCHC*", "rev-vdW-DF2": [0.22, 1.32, 0.3, 2.7, 4.4], "r²SCAN+rVV10": [0.16, 1.37, -0.3, 2.2, 4.0], "optB88-vdW": [0.2, 1.28, 0.7, 3.0, 4.7], "RPBE": [0.06, 1.23, 1.3, 3.5, 5.1], "bonds_at_the_saddle": "C–C 2.01 Å", "log10_prefactor": 14.3}, {"step": "CHCHC* → CCHC* + H*", "times": "4/7", "rev-vdW-DF2": [0.23, 0.75, 6.4, 7.6, 8.4], "r²SCAN+rVV10": [0.19, 0.75, 6.4, 7.6, 8.4], "optB88-vdW": [0.32, 0.84, 5.5, 6.8, 7.8], "RPBE": [0.29, 0.81, 5.8, 7.1, 8.0], "bonds_at_the_saddle": "C–H 1.63 Å", "log10_prefactor": 14.2}, {"step": "CCHC* → CHC* + C*", "times": "4/7", "rev-vdW-DF2": [-0.02, 1.13, 2.1, 4.2, 5.6], "r²SCAN+rVV10": [-0.18, 1.13, 2.2, 4.2, 5.6], "optB88-vdW": [0.04, 1.13, 2.2, 4.2, 5.6], "RPBE": [0.07, 1.18, 1.6, 3.7, 5.2], "bonds_at_the_saddle": "C–C 2.15 Å", "log10_prefactor": 14.1}, {"step": "Rh* → Rh(s)", "reaction_energy_eV": {"rev-vdW-DF2": -1.55, "r²SCAN+rVV10": -1.62, "optB88-vdW": -1.47, "RPBE": -1.36}}, {"step": "cyclo[C(CHCH3)CHCHCHCH]* → cyclo[C(CHCH3)CHCHCHCH](g)", "times": "2.743", "rev-vdW-DF2": [3.64, 3.64, -19.2, -12.5, -7.9], "r²SCAN+rVV10": [4.16, 4.16, -24.9, -17.2, -11.8], "optB88-vdW": [3.5, 3.5, -17.7, -11.3, -6.8], "RPBE": [1.64, 1.64, 2.0, 5.0, 7.1], "log10_prefactor": 19.4}, {"step": "CCHCHC(C)CHC* + H* → CCHCHC(CH)CHC*", "times": "1.743", "rev-vdW-DF2": [0.15, 0.57, 7.1, 8.2, 9.0], "r²SCAN+rVV10": [0.17, 0.61, 6.7, 7.8, 8.6], "optB88-vdW": [0.15, 0.58, 7.1, 8.2, 8.9], "RPBE": [0.29, 0.59, 6.9, 8.1, 8.8], "bonds_at_the_saddle": "C–H 1.59 Å", "log10_prefactor": 13.2}, {"step": "CCHCHC(CH)CHC* + H* → CHCHCHC(CH)CHC*", "times": "1.743", "rev-vdW-DF2": [0.14, 0.58, 7.1, 8.2, 9.0], "r²SCAN+rVV10": [0.21, 0.62, 6.6, 7.8, 8.6], "optB88-vdW": [0.07, 0.58, 7.1, 8.2, 8.9], "RPBE": [0.1, 0.58, 7.0, 8.1, 8.9], "bonds_at_the_saddle": "C–H 1.59 Å", "log10_prefactor": 13.3}, {"step": "CHCHCHC(CH)CHC* → cyclo[C(CHC)CHCHCHCH]*", "times": "1.743", "rev-vdW-DF2": [-0.55, 0.62, 6.4, 7.6, 8.4], "r²SCAN+rVV10": [-0.51, 0.68, 5.7, 7.0, 7.9], "optB88-vdW": [-0.66, 0.6, 6.6, 7.7, 8.5], "RPBE": [-0.67, 0.59, 6.7, 7.8, 8.6], "bonds_at_the_saddle": "C–C 1.99 Å", "log10_prefactor": 13.0}, {"step": "cyclo[C(CHC)CHCHCHCH]* + H* → cyclo[C(CHCH)CHCHCHCH]*", "times": "1.743", "rev-vdW-DF2": [0.0, 0.55, 7.2, 8.3, 9.0], "r²SCAN+rVV10": [0.05, 0.61, 6.6, 7.8, 8.6], "optB88-vdW": [-0.05, 0.56, 7.1, 8.2, 8.9], "RPBE": [-0.02, 0.57, 7.0, 8.1, 8.9], "bonds_at_the_saddle": "C–H 1.59 Å", "log10_prefactor": 13.1}, {"step": "cyclo[C(CHCH)CHCHCHCH]* + H* → cyclo[C(CHCH2)CHCHCHCH]*", "times": "1.743", "rev-vdW-DF2": [0.0, 0.54, 7.2, 8.3, 9.0], "r²SCAN+rVV10": [0.07, 0.58, 6.7, 7.9, 8.7], "optB88-vdW": [-0.11, 0.54, 7.2, 8.3, 9.0], "RPBE": [-0.12, 0.54, 7.2, 8.2, 9.0], "bonds_at_the_saddle": "C–H 1.61 Å", "log10_prefactor": 13.0}, {"step": "cyclo[C(CHCH2)CHCHCHCH]* + H* → cyclo[C(CHCH3)CHCHCHCH]*", "times": "1.743", "rev-vdW-DF2": [0.15, 0.75, 5.1, 6.5, 7.5], "r²SCAN+rVV10": [0.24, 0.81, 4.4, 5.9, 7.0], "optB88-vdW": [0.04, 0.75, 5.0, 6.4, 7.4], "RPBE": [-0.04, 0.7, 5.5, 6.9, 7.8], "bonds_at_the_saddle": "C–H 1.34 Å", "log10_prefactor": 13.1}, {"step": "CHCHC* + C* → CCHCHC*", "times": "3/7", "rev-vdW-DF2": [-0.54, 0.99, 2.3, 4.2, 5.5], "r²SCAN+rVV10": [-0.39, 1.15, 0.7, 2.8, 4.3], "optB88-vdW": [-0.56, 1.0, 2.2, 4.1, 5.4], "RPBE": [-0.59, 0.99, 2.4, 4.2, 5.5], "bonds_at_the_saddle": "C–C 2.08 Å", "log10_prefactor": 12.9}, {"step": "CCHCHC* + CHC* → CCHCHCCHC*", "times": "4/7", "rev-vdW-DF2": [-0.28, 1.18, 0.5, 2.7, 4.2], "r²SCAN+rVV10": [-0.19, 1.28, -0.6, 1.8, 3.5], "optB88-vdW": [-0.33, 1.18, 0.5, 2.7, 4.3], "RPBE": [-0.28, 1.21, 0.1, 2.4, 4.0], "bonds_at_the_saddle": "C–C 1.95 Å", "log10_prefactor": 13.1}, {"step": "CCHCHCCHC* → CHCCHCHC* + C*", "times": "1/7", "rev-vdW-DF2": [0.24, 1.34, -0.4, 2.0, 3.8], "r²SCAN+rVV10": [0.23, 1.43, -1.3, 1.3, 3.1], "optB88-vdW": [0.16, 1.23, 0.8, 3.0, 4.6], "RPBE": [0.08, 1.16, 1.5, 3.6, 5.1], "bonds_at_the_saddle": "C–C 2.15 Å", "log10_prefactor": 13.8}, {"step": "CHCCHCHC* → CCHCHC* + CH*", "times": "1/7", "rev-vdW-DF2": [-0.42, 0.83, 4.2, 5.6, 6.7], "r²SCAN+rVV10": [-0.61, 0.8, 4.5, 5.9, 6.9], "optB88-vdW": [-0.27, 0.89, 3.6, 5.1, 6.3], "RPBE": [-0.22, 0.88, 3.6, 5.2, 6.3], "bonds_at_the_saddle": "C–C 2.35 Å", "log10_prefactor": 13.0}, {"step": "CH* → C* + H*", "times": "1/7", "rev-vdW-DF2": [0.28, 1.03, 3.5, 5.2, 6.4], "r²SCAN+rVV10": [0.17, 0.98, 3.9, 5.6, 6.8], "optB88-vdW": [0.35, 1.09, 2.8, 4.6, 5.9], "RPBE": [0.37, 1.1, 2.7, 4.5, 5.9], "bonds_at_the_saddle": "C–H 1.61 Å", "log10_prefactor": 14.2}, {"step": "CCHCHCCHC* + C* → CCHCHC(C)CHC*", "times": "3/7", "rev-vdW-DF2": [-0.17, 1.01, 2.2, 4.1, 5.4], "r²SCAN+rVV10": [0.02, 1.21, 0.1, 2.4, 4.0], "optB88-vdW": [-0.27, 0.92, 3.2, 4.9, 6.2], "RPBE": [-0.36, 0.86, 3.8, 5.4, 6.6], "bonds_at_the_saddle": "C–C 2.33 Å", "log10_prefactor": 13.0}]}, {"dose": "chd", "sum": "0.9911 chd(g) + CCHCHCHC* → 1.314 CCHCHC(C)CHC* + 1.746 CH4(g)", "steps": [{"step": "chd(g) → chd*", "times": "0.9911", "rev-vdW-DF2": [-2.4, 0.0, 5.0, 4.9, 4.9], "r²SCAN+rVV10": [-2.81, 0.0, 5.0, 4.9, 4.9], "optB88-vdW": [-2.3, 0.0, 5.0, 4.9, 4.9], "RPBE": [-0.7, 0.0, 5.0, 4.9, 4.9]}, {"step": "chd* → cyclo[CH2CHCHCHCHCH]* + H*", "times": "0.9911", "rev-vdW-DF2": [-0.62, 0.29, 10.2, 10.7, 11.1], "r²SCAN+rVV10": [-0.73, 0.28, 10.3, 10.8, 11.1], "optB88-vdW": [-0.52, 0.32, 9.9, 10.4, 10.8], "RPBE": [-0.45, 0.31, 10.0, 10.5, 10.9], "bonds_at_the_saddle": "C–H 1.14 Å", "log10_prefactor": 13.3}, {"step": "cyclo[CH2CHCHCHCHCH]* → C6H6* + H*", "times": "0.9911", "rev-vdW-DF2": [-0.6, 0.34, 10.4, 10.8, 11.2], "r²SCAN+rVV10": [-0.66, 0.33, 10.4, 10.9, 11.2], "optB88-vdW": [-0.53, 0.43, 9.5, 10.1, 10.5], "RPBE": [-0.47, 0.44, 9.3, 10.0, 10.4], "bonds_at_the_saddle": "C–H 1.51 Å", "log10_prefactor": 13.8}, {"step": "C6H6* → cyclo[CCHCHCHCHCH]* + H*", "times": "0.9911", "rev-vdW-DF2": [0.63, 1.13, 3.0, 4.9, 6.2], "r²SCAN+rVV10": [0.56, 1.11, 3.2, 5.1, 6.4], "optB88-vdW": [0.72, 1.22, 2.1, 4.1, 5.5], "RPBE": [0.7, 1.21, 2.2, 4.2, 5.6], "bonds_at_the_saddle": "C–H 1.72 Å", "log10_prefactor": 14.8}, {"step": "cyclo[CCHCHCHCHCH]* → cyclo[CCCHCHCHCH]* + H*", "times": "0.9911", "rev-vdW-DF2": [0.38, 1.03, 4.0, 5.8, 7.1], "r²SCAN+rVV10": [0.47, 1.14, 2.8, 4.8, 6.2], "optB88-vdW": [0.28, 0.94, 5.0, 6.6, 7.8], "RPBE": [-0.12, 0.56, 9.0, 9.9, 10.6], "bonds_at_the_saddle": "C–H 1.47 Å", "log10_prefactor": 14.8}, {"step": "cyclo[CCCHCHCHCH]* → CCHCHCHCHC*", "times": "0.9911", "rev-vdW-DF2": [-0.56, 0.77, 5.6, 6.9, 7.9], "r²SCAN+rVV10": [-0.77, 0.78, 5.4, 6.8, 7.8], "optB88-vdW": [-0.36, 0.84, 4.8, 6.3, 7.3], "RPBE": [-0.05, 0.8, 5.2, 6.6, 7.6], "bonds_at_the_saddle": "C–C 1.95 Å", "log10_prefactor": 13.7}, {"step": "CCHCHCHCHC* → CCHCHCCHC* + H*", "times": "0.9911", "rev-vdW-DF2": [0.15, 0.88, 6.1, 7.5, 8.4], "r²SCAN+rVV10": [0.08, 0.96, 5.3, 6.8, 7.8], "optB88-vdW": [0.28, 0.93, 5.6, 7.1, 8.1], "RPBE": [0.29, 0.82, 6.7, 8.0, 8.9], "bonds_at_the_saddle": "C–H 1.54 Å", "log10_prefactor": 15.2}, {"step": "CCHCHCHCCHCHC* → CHCHCHC* + CCHCHC*", "rev-vdW-DF2": [0.26, 1.37, -0.4, 2.1, 3.9], "r²SCAN+rVV10": [0.2, 1.45, -1.3, 1.3, 3.2], "optB88-vdW": [0.35, 1.34, -0.1, 2.3, 4.1], "RPBE": [0.24, 1.23, 1.1, 3.3, 4.9], "bonds_at_the_saddle": "C–C 1.98 Å", "log10_prefactor": 14.1}, {"step": "CHCHCHC* → CHCHC* + CH*", "times": "1.677", "rev-vdW-DF2": [0.0, 0.92, 3.6, 5.3, 6.4], "r²SCAN+rVV10": [-0.09, 0.96, 3.2, 4.9, 6.1], "optB88-vdW": [0.0, 0.94, 3.4, 5.1, 6.3], "RPBE": [-0.01, 0.94, 3.5, 5.1, 6.3], "bonds_at_the_saddle": "C–C 1.94 Å", "log10_prefactor": 13.4}, {"step": "CCHCHCHC* + CHCHC* → CCHCHCHCCHCHC*", "rev-vdW-DF2": [-0.22, 1.1, 1.2, 3.2, 4.7], "r²SCAN+rVV10": [-0.16, 1.21, -0.1, 2.2, 3.8], "optB88-vdW": [-0.2, 1.08, 1.4, 3.4, 4.8], "RPBE": [-0.06, 1.16, 0.5, 2.7, 4.2], "bonds_at_the_saddle": "C–C 2.01 Å", "log10_prefactor": 12.9}, {"step": "CHCHC* → CCHC* + H*", "times": "0.6768", "values": "as above"}, {"step": "CCHC* → CHC* + C*", "times": "0.6768", "values": "as above"}, {"step": "CCHCHC* + CHC* → CCHCHCCHC*", "times": "0.3232", "values": "as above"}, {"step": "CCHCHCCHC* + C* → CCHCHC(C)CHC*", "times": "1.314", "values": "as above"}, {"step": "CCHCHC* + H* → CHCHCHC*", "times": "0.6768", "rev-vdW-DF2": [0.25, 0.58, 7.1, 8.2, 9.0], "r²SCAN+rVV10": [0.31, 0.62, 6.7, 7.8, 8.7], "optB88-vdW": [0.21, 0.58, 7.0, 8.1, 8.9], "RPBE": [0.23, 0.59, 7.0, 8.1, 8.9], "bonds_at_the_saddle": "C–H 1.57 Å", "log10_prefactor": 13.3}, {"step": "CHC* + H* → C2H2*", "times": "0.3536", "rev-vdW-DF2": [-0.27, 0.7, 6.0, 7.3, 8.3], "r²SCAN+rVV10": [-0.17, 0.75, 5.4, 6.8, 7.8], "optB88-vdW": [-0.4, 0.7, 6.0, 7.3, 8.3], "RPBE": [-0.39, 0.7, 6.0, 7.3, 8.2], "bonds_at_the_saddle": "C–H 1.61 Å", "log10_prefactor": 13.5}, {"step": "C2H2* → 2 CH*", "times": "0.3536", "rev-vdW-DF2": [-0.46, 0.68, 6.0, 7.1, 8.0], "r²SCAN+rVV10": [-0.57, 0.65, 6.3, 7.4, 8.2], "optB88-vdW": [-0.4, 0.73, 5.4, 6.7, 7.6], "RPBE": [-0.4, 0.72, 5.5, 6.8, 7.7], "bonds_at_the_saddle": "C–C 2.31 Å", "log10_prefactor": 13.1}, {"step": "CH* → C* + H*", "times": "0.6375", "values": "as above"}, {"step": "CH* + H* → CH2*", "times": "1.746", "rev-vdW-DF2": [0.59, 0.64, 6.3, 7.5, 8.4], "r²SCAN+rVV10": [0.65, 0.69, 5.7, 7.1, 8.0], "optB88-vdW": [0.56, 0.64, 6.3, 7.6, 8.4], "RPBE": [0.55, 0.62, 6.6, 7.8, 8.6], "bonds_at_the_saddle": "C–H 1.44 Å", "log10_prefactor": 13.2}, {"step": "CH2* + H* → CH3*", "times": "1.746", "rev-vdW-DF2": [0.18, 0.59, 6.7, 7.9, 8.7], "r²SCAN+rVV10": [0.23, 0.64, 6.1, 7.4, 8.3], "optB88-vdW": [0.12, 0.58, 6.8, 7.9, 8.8], "RPBE": [0.14, 0.58, 6.8, 7.9, 8.8], "bonds_at_the_saddle": "C–H 1.58 Å", "log10_prefactor": 13.1}, {"step": "CH3* + H* → CH4*", "times": "1.746", "rev-vdW-DF2": [0.05, 0.67, 6.7, 8.0, 9.0], "r²SCAN+rVV10": [0.22, 0.79, 5.3, 6.9, 8.1], "optB88-vdW": [-0.15, 0.57, 7.7, 8.9, 9.8], "RPBE": [-0.47, 0.44, 9.0, 10.0, 10.7], "bonds_at_the_saddle": "C–H 1.55 Å", "log10_prefactor": 13.9}, {"step": "CH4* → CH4(g)", "times": "1.746", "rev-vdW-DF2": [0.14, 0.14, 11.2, 11.3, 11.3], "r²SCAN+rVV10": [0.21, 0.21, 10.6, 10.8, 10.9], "optB88-vdW": [0.19, 0.19, 10.8, 10.9, 11.0], "RPBE": [-0.11, 0.0, 13.0, 13.1, 13.1], "log10_prefactor": 12.6}]}]}, "competing_reactions": {"fastest_steps_of_each_reactant_and_ligand": {"Rh(EtCp)(cod)*": [{"step": "Rh(EtCp)(cod)* → Rh(cyclo[C(CHCH3)CHCHCHCH])(cod)* + H*", "values": "as above"}, {"step": "Rh(EtCp)(cod)* → Rh(cyclo[CH2CH2CHCHCH2CHCHCH])(EtCp)* + H*", "rev-vdW-DF2": [-1.77, 0.65, 7.1, 8.1, 8.8], "r²SCAN+rVV10": [-2.12, 0.65, 7.1, 8.1, 8.8], "optB88-vdW": [-1.59, 0.65, 7.0, 8.0, 8.7], "RPBE": [-0.25, 0.82, 5.3, 6.6, 7.5], "bonds_at_the_saddle": "C–H 1.57 Å", "log10_prefactor": 13.8}, {"step": "Rh(EtCp)(cod)* → Rh(cod)* + (EtCp)*", "note": "Its top isn't a converged saddle, but is held where a learned potential's was.", "rev-vdW-DF2": [-2.12, 0.65, 5.8, 6.9, 7.8], "r²SCAN+rVV10": [-2.32, 0.65, 5.7, 6.9, 7.7], "optB88-vdW": [-2.09, 0.7, 5.2, 6.5, 7.4], "RPBE": [-1.4, 0.75, 4.7, 6.0, 7.0], "log10_prefactor": 12.6}, {"step": "Rh(EtCp)(cod)* → Rh(EtCp)(cod)(g)", "rev-vdW-DF2": [1.56, 1.56, 1.2, 4.0, 6.0], "r²SCAN+rVV10": [1.96, 1.96, -3.0, 0.5, 3.0], "optB88-vdW": [1.63, 1.63, 0.5, 3.5, 5.5], "RPBE": [-0.37, 0.0, 13.0, 13.1, 13.1], "log10_prefactor": 17.8}], "chd*": [{"step": "chd* → cyclo[CH2CHCHCHCHCH]* + H*", "values": "as above"}, {"step": "chd* → chd(g)", "rev-vdW-DF2": [2.4, 2.4, -7.2, -2.7, 0.4], "r²SCAN+rVV10": [2.81, 2.81, -11.5, -6.3, -2.7], "optB88-vdW": [2.3, 2.3, -6.1, -1.9, 1.1], "RPBE": [0.7, 0.7, 11.0, 12.2, 13.1], "log10_prefactor": 18.4}], "(EtCp)*": [{"step": "(EtCp)* → cyclo[C(CHCH3)CHCHCHCH]* + H*", "rev-vdW-DF2": [-0.46, 0.34, 10.3, 10.8, 11.2], "r²SCAN+rVV10": [-0.56, 0.31, 10.7, 11.1, 11.4], "optB88-vdW": [-0.39, 0.43, 9.4, 10.1, 10.5], "RPBE": [-0.27, 0.48, 8.9, 9.7, 10.2], "bonds_at_the_saddle": "C–H 1.42 Å", "log10_prefactor": 13.8}], "cod*": [{"step": "cod* → cyclo[CH2CH2CHCHCH2CHCHCH]* + H*", "rev-vdW-DF2": [-0.63, 0.23, 11.5, 11.7, 11.9], "r²SCAN+rVV10": [-0.7, 0.22, 11.5, 11.7, 11.9], "optB88-vdW": [-0.54, 0.31, 10.6, 11.0, 11.3], "RPBE": [-0.46, 0.35, 10.1, 10.6, 11.0], "bonds_at_the_saddle": "C–H 1.33 Å", "log10_prefactor": 13.7}, {"step": "cod* → cod(g)", "rev-vdW-DF2": [2.06, 2.06, -3.5, 0.4, 3.1], "r²SCAN+rVV10": [2.57, 2.57, -9.0, -4.1, -0.8], "optB88-vdW": [1.95, 1.95, -2.3, 1.3, 3.9], "RPBE": [-0.06, 0.0, 13.0, 13.1, 13.1], "log10_prefactor": 18.5}]}, "the_precursor_alone": {"about": "One dose and purge of the precursor on the clean face at 400 °C, in rev-vdW-DF2's simulation.", "gases_given_off_less_taken_up_per_nm2": {"H2(g)": 8.6, "Rh(EtCp)(cod)(g)": -1.2}, "left_on_each_nm2": {"CCHCHC(C)CHC*": 1.5, "CCHCHCHC*": 0.98, "CCHCHC*": 0.88}, "one_of_its_routes": "Rh(EtCp)(cod)(g) → Rh(s) + CCHCHC(C)CHC* + 2 CCHCHC* + 7 H2(g)", "steps": [{"step": "Rh(EtCp)(cod)(g) → Rh(EtCp)(cod)*", "values": "as above"}, {"step": "Rh(EtCp)(cod)* → Rh(cyclo[C(CHCH3)CHCHCHCH])(cod)* + H*", "values": "as above"}, {"step": "Rh(cyclo[C(CHCH3)CHCHCHCH])(cod)* → Rh(cod)* + cyclo[C(CHCH3)CHCHCHCH]*", "values": "as above"}, {"step": "Rh(cod)* → Rh(cyclo[CH2CH2CHCHCH2CHCHCH])* + H*", "values": "as above"}, {"step": "Rh(cyclo[CH2CH2CHCHCH2CHCHCH])* → Rh* + cyclo[CH2CH2CHCHCH2CHCHCH]*", "values": "as above"}, {"step": "cyclo[CH2CH2CHCHCH2CHCHCH]* → cyclo[CH2CHCHCHCH2CHCHCH]* + H*", "values": "as above"}, {"step": "cyclo[CH2CHCHCHCH2CHCHCH]* → cyclo[CCHCH2CHCHCHCH2CH]* + H*", "values": "as above"}, {"step": "cyclo[CCHCH2CHCHCHCH2CH]* → cyclo[CCCH2CHCHCHCH2CH]* + H*", "values": "as above"}, {"step": "cyclo[CCCH2CHCHCHCH2CH]* → cyclo[CCCH2CHCHCCH2CH]* + H*", "values": "as above"}, {"step": "cyclo[CCCH2CHCHCCH2CH]* → cyclo[CCCH2CHCHCCHCH]* + H*", "values": "as above"}, {"step": "cyclo[CCCH2CHCHCCHCH]* → cyclo[CCCHCHCCHCHCH]* + H*", "values": "as above"}, {"step": "cyclo[CCCHCHCCHCHCH]* → CCHCHCHCCHCHC*", "values": "as above"}, {"step": "cyclo[C(CHCH3)CHCHCHCH]* → cyclo[C(CHCH2)CHCHCHCH]* + H*", "rev-vdW-DF2": [-0.15, 0.6, 7.4, 8.3, 9.0], "r²SCAN+rVV10": [-0.24, 0.57, 7.7, 8.6, 9.2], "optB88-vdW": [-0.04, 0.71, 6.2, 7.4, 8.2], "RPBE": [0.04, 0.75, 5.9, 7.1, 7.9], "bonds_at_the_saddle": "C–H 1.34 Å", "log10_prefactor": 13.6}, {"step": "cyclo[C(CHCH2)CHCHCHCH]* → cyclo[C(CHCH)CHCHCHCH]* + H*", "rev-vdW-DF2": [0.0, 0.54, 8.7, 9.5, 10.0], "r²SCAN+rVV10": [-0.07, 0.51, 9.0, 9.7, 10.2], "optB88-vdW": [0.11, 0.64, 7.6, 8.5, 9.2], "RPBE": [0.12, 0.66, 7.4, 8.4, 9.1], "bonds_at_the_saddle": "C–H 1.61 Å", "log10_prefactor": 14.2}, {"step": "cyclo[C(CHCH)CHCHCHCH]* → cyclo[C(CHC)CHCHCHCH]* + H*", "rev-vdW-DF2": [0.0, 0.55, 8.5, 9.3, 9.9], "r²SCAN+rVV10": [-0.05, 0.56, 8.4, 9.3, 9.9], "optB88-vdW": [0.05, 0.62, 7.8, 8.8, 9.4], "RPBE": [0.02, 0.59, 8.0, 9.0, 9.6], "bonds_at_the_saddle": "C–H 1.59 Å", "log10_prefactor": 14.2}, {"step": "CCHCHCHCCHCHC* → CHCHCHC* + CCHCHC*", "values": "as above"}, {"step": "cyclo[C(CHC)CHCHCHCH]* → CHCHCHC(CH)CHC*", "rev-vdW-DF2": [0.55, 1.17, 0.9, 3.0, 4.5], "r²SCAN+rVV10": [0.51, 1.19, 0.7, 2.8, 4.3], "optB88-vdW": [0.66, 1.26, -0.1, 2.2, 3.8], "RPBE": [0.67, 1.26, -0.1, 2.2, 3.8], "bonds_at_the_saddle": "C–C 1.99 Å", "log10_prefactor": 13.3}, {"step": "CHCHCHC(CH)CHC* → CCHCHC(CH)CHC* + H*", "rev-vdW-DF2": [-0.14, 0.44, 9.7, 10.4, 10.8], "r²SCAN+rVV10": [-0.21, 0.41, 10.0, 10.6, 11.0], "optB88-vdW": [-0.07, 0.51, 9.0, 9.8, 10.3], "RPBE": [-0.1, 0.49, 9.2, 9.9, 10.5], "bonds_at_the_saddle": "C–H 1.59 Å", "log10_prefactor": 14.2}, {"step": "CCHCHC(CH)CHC* → CCHCHC(C)CHC* + H*", "rev-vdW-DF2": [-0.15, 0.42, 10.3, 10.9, 11.3], "r²SCAN+rVV10": [-0.17, 0.44, 10.0, 10.7, 11.1], "optB88-vdW": [-0.15, 0.42, 10.2, 10.8, 11.3], "RPBE": [-0.29, 0.3, 11.5, 11.9, 12.2], "bonds_at_the_saddle": "C–H 1.59 Å", "log10_prefactor": 14.6}, {"step": "CHCHCHC* → CCHCHC* + H*", "rev-vdW-DF2": [-0.25, 0.33, 10.8, 11.2, 11.5], "r²SCAN+rVV10": [-0.31, 0.3, 11.0, 11.4, 11.7], "optB88-vdW": [-0.21, 0.38, 10.2, 10.7, 11.1], "RPBE": [-0.23, 0.36, 10.4, 10.9, 11.3], "bonds_at_the_saddle": "C–H 1.57 Å", "log10_prefactor": 14.1}, {"step": "2 H* → H2*, with no saddle by assumption", "times": "7", "note": "Many starts of H2* fell apart as they relaxed on the learned potential PET-MAD, so the simulation lets it split and rejoin with no saddle, beside any path that has one. DFT didn't test that.", "reaction_energy_eV": {"rev-vdW-DF2": 0.57, "r²SCAN+rVV10": 0.62, "optB88-vdW": 0.53, "RPBE": 0.53}}, {"step": "H2* → H2(g)", "times": "7", "rev-vdW-DF2": [0.47, 0.47, 9.4, 10.2, 10.7], "r²SCAN+rVV10": [0.65, 0.65, 7.4, 8.6, 9.3], "optB88-vdW": [0.39, 0.39, 10.3, 10.9, 11.3], "RPBE": [0.22, 0.22, 12.0, 12.3, 12.6], "log10_prefactor": 14.3}, {"step": "Rh* → Rh(s)", "values": "as above"}]}, "by_thermodynamics": {"about": "Each reactant's most favourable overall reaction by itself or with the film, whatever its rate, among the calculated solids and this network's gases, by rev-vdW-DF2's free energy at 300 °C.", "Rh(EtCp)(cod)": {"reaction": "Rh(EtCp)(cod)(g) → Rh(s) + 39/4 C(s) + 21/4 CH4(g)", "electronic energy, and free energy at 200, 300 and 400 °C with each gas at 1 bar, in eV": {"rev-vdW-DF2": [-5.4, -8.44, -9.0, -9.54], "r²SCAN+rVV10": [-5.55, -8.59, -9.15, -9.69], "optB88-vdW": [-5.59, -8.63, -9.19, -9.73], "RPBE": [-4.87, -7.9, -8.46, -9.0]}, "agreement": "The functionals agree on the sign at 300 °C, where they differ by up to 0.73 eV, or 8% of its mean size."}, "chd": {"reaction": "chd(g) → 4 C(s) + 2 CH4(g)", "electronic energy, and free energy at 200, 300 and 400 °C with each gas at 1 bar, in eV": {"rev-vdW-DF2": [-2.61, -3.19, -3.29, -3.38], "r²SCAN+rVV10": [-2.76, -3.33, -3.44, -3.53], "optB88-vdW": [-2.65, -3.22, -3.32, -3.42], "RPBE": [-2.14, -2.71, -2.81, -2.91]}, "agreement": "The functionals agree on the sign at 300 °C, where they differ by up to 0.63 eV, or 20% of its mean size."}}, "decomposition_in_the_gas": {"method": "Single points in Gaussian bases in our DFT code, on PBE0-D3(BJ) structures, for the single steps that a search with the learned potential OrbMol-v2 found likeliest. Saddles have transition-state theory's rates, and bonds that break without one a ceiling, from rejoining at every collision. The rates are for 10 Pa of the vapour in 100 Pa of N2, and are forward ones alone, so less is lost where the products rejoin. Surfaces, chains and routes of several steps aren't counted, and can be far faster. Against 5 measured rates of silanes' and aluminium alkyls' eliminations at high pressure, the rates were off by a mean factor of 18.1 in ωB97M-V, 19.8 in PBE0-D3(BJ) and 86.0 in r²SCAN-D4. As free-energy barriers, in ωB97M-V, 8 differences between them of over 0.2 eV (0.68 on average) were 29% off, and 100% had the right sign. So ωB97M-V missed our pass mark (tenfold, with differences under 50% off and 85% right in sign). No transition metal's rate was checked, nor the slowing at low pressure. These rates aren't in the simulation.", "Rh(EtCp)(cod)": {"fastest_at_400_°C": "Rh(EtCp)(cod) → Rh(EtCp) + cod", "doubts": ["A cyclic diene can pass its hydrogens to the metal and on to another ligand, or lose them as H2, in several steps, which the total lacks.", "Some of these results are doubtful; see the notes after them."], "log10 of a ceiling on the calculated channels' forward rate per second at 200, 300 and 400 °C": {"ωB97M-V": [-15.5, -9.0, -4.5], "PBE0-D3(BJ)": [-16.2, -10.0, -5.5], "r²SCAN-D4": [-12.9, -7.2, -3.3], "ωB97M(2)": [-18.1, -11.7, -7.0]}, "notes_on_the_results": {"doubts": ["The fastest channel, Rh(EtCp)(cod) → Rh(EtCp) + cod, needs a change of spin, so its real rate may be lower by many powers of ten.", "ωB97M-V's energy of Rh(EtCp)(cod) → Rh(EtCp) + cod is 54 kJ/mol below CCSD(T)'s 402 (both electronic), so the main value is unsure."]}}, "chd": {"fastest_at_400_°C": "chd → cyclo[CH2CHCHCHCHCH] + H", "doubts": ["A molecule with a ring or a multiple bond often falls apart fastest by a shift of hydrogen, a retro-ene step or its ring's opening, which the total lacks."], "log10 of a ceiling on the calculated channels' forward rate per second at 200, 300 and 400 °C": {"ωB97M-V": [-17.9, -11.9, -7.6], "PBE0-D3(BJ)": [-15.8, -10.2, -6.2], "r²SCAN-D4": [-14.8, -9.3, -5.4], "ωB97M(2)": [-18.4, -12.3, -7.9], "CCSD(T)": [-18.5, -12.3, -8.0]}}}}, "simulated_growth": {"about": "Simulated every 25 °C. Growth is the metal's atoms a nm² in the last cycle, and counts from 0.15. It's unlimited, as in chemical vapour deposition, if it's over 30 or if a dose of the precursor by itself still deposits over a quarter as much after 200 to 1,900 s of it, on the shared steps, which lack any traps or routes that this cycle's add. That deposit may then still be changing, by tenfold or more. What one reactant deposits otherwise is named at about that share, and etching is a net loss of the metal. Such rates assume an endless supply of gas. Self-limited growth needn't be saturated, since the cycle may clear the residues that stop a reactant by itself. A window is where growth is self-limited, the metal's share of the deposit is within 9 at.% of the film's, the precursor doesn't go on depositing with its residues, and no foreign solid is named. One is named only if it's favoured at the end of every dose (in unlimited growth, of the precursor's), among the elements and the incomplete set of compounds, nearly all binary, that were calculated. The face also has to hold over one atom a nm² of each of its foreign elements, even if only in whole ligands, so a solid may be favoured within a window too. Of several, the one that gains most for each of its atoms is named, though another may be more stable. All four functionals put every checked deposition from a halide, a carbonyl or RuO4 too far uphill, by about half of its enthalpy's mean size, so a lack of growth, or etching, may be false even where they agree.", "doubt": "The precursor's carbon has no sink in the model's main runs, so any that stays shuts the face, and limits the growth by assumption. A lack of deposition by the precursor alone, or a window's upper end, is therefore no sign that it's stable. In the other limit, if its carbon can also become graphite with no barrier, which may be too easy, the precursor alone first goes on depositing at 325 °C in rev-vdW-DF2. Only bare C atoms and chains become graphite, so any other fragments can jam the face, and delay that by over 100 K.", "rev-vdW-DF2": {"outcomes": {"50 to 75 °C": "no growth of Rh", "100 to 650 °C": "no growth of Rh, with solid C favoured"}, "°C": [100, 150, 200, 250, 300, 350, 400], "Rh in a cycle": [0, 0, 0, 0, 0, 0, 0.011], "Rh from the precursor alone, with no sink for its carbon": [0, 0, 0, 0, 0, 0, 0], "Rh from the precursor alone, if its residues can form solids, and its carbon graphite, with no barrier": [0, 0, 0, 0.0077, 0, 1.5, 2.5], "C left in broken ligands by its first dose": [17, 21, 21, 20, 20, 19, 19], "at_400_°C_where_the_cycles_give_no_growth": {"left_on_each_nm2": {"CCHCHCHC*": 2.7, "CCHCHC(C)CHC*": 0.48, "CCHCHC*": 0.47}}}, "r²SCAN+rVV10": {"outcomes": {"50 to 125 °C": "no growth of Rh", "150 to 650 °C": "no growth of Rh, with solid C favoured"}, "°C": [100, 150, 200, 250, 300, 350, 400], "Rh in a cycle": [0, 0, 0, 0, 0.0077, 0, 0], "Rh from the precursor alone, with no sink for its carbon": [0, 0, 0, 0, 0, 0, 0], "Rh from the precursor alone, if its residues can form solids, and its carbon graphite, with no barrier": [0, 0, 0, 0, 0, 1.1, 2.0], "where_the_layer_swings_from_cycle_to_cycle_so_that_the_last_ones'_mean_is_given": "475 °C", "C left in broken ligands by its first dose": [17, 22, 22, 21, 20, 20, 19], "at_400_°C_where_the_cycles_give_no_growth": {"left_on_each_nm2": {"CCHCHCHC*": 3.3, "CCHCHC*": 0.55, "CCHCHC(C)CHC*": 0.059}, "most_limiting_step": "C6H6* → C6H6(g), in the dose and purge of chd. Its barrier on the bare face is 2.81 eV. Made ten times faster both ways, it raises the growth a few cycles later from 0.0036 to 0.0082, the most of 39 tried that pile up no residue. Over the last 20 of 200 more cycles the mean growth is 0.0082 with that haste, and 0.0036 without."}}, "optB88-vdW": {"outcomes": {"50 to 75 °C": "no growth of Rh", "100 to 650 °C": "no growth of Rh, with solid C favoured"}, "°C": [100, 150, 200, 250, 300, 350, 400], "Rh in a cycle": [0, 0, 0, 0, 0, 0, 0], "Rh from the precursor alone, with no sink for its carbon": [0.017, 0, 0, 0, 0, 0, 0], "Rh from the precursor alone, if its residues can form solids, and its carbon graphite, with no barrier": [0.017, 0, 0, 0, 0, 1.3, 2.7], "where_the_layer_swings_from_cycle_to_cycle_so_that_the_last_ones'_mean_is_given": "425 to 450 °C", "C left in broken ligands by its first dose": [17, 19, 21, 20, 20, 19, 19], "at_400_°C_where_the_cycles_give_no_growth": {"left_on_each_nm2": {"CCHCHCHC*": 3.4, "CCHCHC*": 0.21, "CCHCHC(C)CHC*": 0.14}}}, "RPBE": {"outcomes": {"50 to 325 °C": "no growth of Rh", "350 to 650 °C": "no growth of Rh, with solid C favoured"}, "°C": [100, 150, 200, 250, 300, 350, 400], "Rh in a cycle": [0, 0, 0, 0, 0, 0, 0], "Rh from the precursor alone, with no sink for its carbon": [0, 0, 0, 0, 0, 0, 0], "Rh from the precursor alone, if its residues can form solids, and its carbon graphite, with no barrier": [0, 0, 0, 0, 0, 0, 0], "C left in broken ligands by its first dose": [0, 0, 0, 0, 0, 0, 0], "at_400_°C_where_the_cycles_give_no_growth": {"left_on_each_nm2": {"C*": 1.1}, "most_limiting_step": "The face is still slowly filling with C, of which the doses remove less than they bring."}}, "rev-vdW-DF2, if every adsorbate crowds every other": {"50 °C": "no growth of Rh", "75 to 650 °C": "no growth of Rh, with solid C favoured"}}, "one_simulated_cycle": {"about": "Cycle 5 of rev-vdW-DF2's simulation at 400 °C, on each nm². Only the largest amounts are given.", "doses": [{"dose": "Rh(EtCp)(cod)", "gases_given_off_less_taken_up": {"H2(g)": 0.11, "Rh(EtCp)(cod)(g)": -0.011}, "left_after_its_purge": {"CCHCHCHC*": 2.7, "CCHCHC(C)CHC*": 0.6, "CCHCHC*": 0.34}}, {"dose": "chd", "gases_given_off_less_taken_up": {"C6H6(g)": 360000, "chd(g)": -360000, "H2(g)": 360000, "C2H2(g)": 0.01}, "left_after_its_purge": {"CCHCHCHC*": 2.7, "CCHCHC(C)CHC*": 0.48, "CCHCHC*": 0.47}}]}, "simulated_window_up_to_400_°C": {"rev-vdW-DF2": "none", "r²SCAN+rVV10": "none", "optB88-vdW": "none", "RPBE": "none", "agreement": "No functional has one.", "rev-vdW-DF2, if every adsorbate crowds every other": "none"}}